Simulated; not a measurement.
{"formula": "Bi(SO4)F", "space_group": "C2/m", "property": "effective masses", "method": {"name": "r²SCAN without spin–orbit coupling or phonons, as the bare bands' conductivity masses, averaged over each edge's carriers at 300 K", "program": "The DFT code and BoltzTraP2 26.3.1", "known_error": "Without spin–orbit coupling, masses in compounds of Tl, Pb, Bi, Po or At can be far off, and in our tests on two lead chalcogenides were about four times the measured ones or more."}, "notes": ["A carrier's mass is the harmonic mean over directions.", "The distance to the next band is the least at one k-point, among the states within 0.1 eV of the edge.", "Spin–orbit coupling on its heavy atoms can change the masses markedly.", "Coordinates of k are in the reciprocal axes of the conventional cell.", "The remaining notes are on the crystal's structure and ground state.", "With spin–orbit coupling a gap in r²SCAN is usually too narrow, so it needn't be nearer the real one than the gap without."], "caution": "The crystal's structure or ground state is in some doubt; see the notes after the results.", "structure": {"cell": {"a": 9.209, "b": 7.071, "c": 6.586, "beta": 106.52}, "sites": [["Bi", "4i", 0.2072, 0, 0.1424], ["S", "4i", 0.3479, 0, 0.7253], ["O", "4i", 0.2408, 0, 0.5124], ["O", "4i", 0.4957, 0, 0.2784], ["O", "8j", 0.1849, 0.3339, 0.1517], ["F", "4i", 0.0233, 0, 0.8226]], "relaxed_in": "r²SCAN", "starting_structure": "a calculated one from the Alexandria database"}, "values": {"electron_mass_mₑ": 0.67, "electron_masses_by_direction_mₑ": {"along b": 0.37, "at 7° from c": 0.75, "at 7° from the normal to the bc plane": 2.0}, "electron_density_of_states_mass_mₑ": 1.3, "effective_density_of_conduction_states_at_300_K_per_cm3": 3.8e+19, "conduction_bottom_at": "near k = (0.02, 0.42, −0.5)", "distance_to_the_next_conduction_band_eV": 0.48, "hole_mass_mₑ": 1.9, "hole_masses_by_direction_mₑ": {"at 10° from [101]": 1.2, "along b": 1.5, "at 9° from [10−1]": 11}, "hole_density_of_states_mass_mₑ": 5.4, "effective_density_of_valence_states_at_300_K_per_cm3": 3.2e+20, "valence_top_at": "near k = (0.18, 0.48, 0.22)", "distance_to_the_next_valence_band_eV": 0.14}, "ground_state": {"method": "r²SCAN", "program": "dft", "energy_above_hull_meV_per_atom": 12, "magnetic_order": "none"}, "notes_on_the_results": {"notes": ["The remaining notes are on the crystal's structure and ground state.", "Another structure of this formula, one built by analogy with a form of YSO₄F, in space group Pnma, lies 9 meV per atom below the crystal.", "Without spin–orbit coupling, a wide gap in r²SCAN of an oxide of Bi is typically within about 10% of the measured edge of absorption."]}, "run_times": {"this_property": ["r²SCAN single point with band energies, 5 runs (14 atoms, 48 k-points): from 6 s (bands at 72 k-points) to 17 s (bands at 320 k-points) on 16 vCPUs (AMD EPYC), summing to 53 s.", "r²SCAN single point with band energies (14 atoms, 48 k-points, bands at 2 k-points): 7 s on 4 vCPUs (AMD EPYC).", "BoltzTraP2, band interpolation and Boltzmann transport (14 atoms, 6 bands, 581 irreducible k-points): 8 s on 4 vCPUs (AMD EPYC).", "Together these used 15 vCPU-minutes."]}}